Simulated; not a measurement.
{"material": "amorphous Ge₂₈Te₄₅S₁₇Se₁₀", "nominal_atomic_percent": {"Ge": 28.0, "S": 17.0, "Se": 10.0, "Te": 45.0}, "how_its_cells_were_made": "A learned potential (a NEP) cooled 6 melts of about 100 atoms (starting temperature 1200 K) at 0.7 K/ps, under 0.3 GPa, and another, PET-MAD, annealed them. VASP, in r²SCAN+rVV10 without spin, then relaxed each glass's atoms and volume at 0 K. The melts were cooled under a load, which was chosen to bring six trial glasses near their measured densities. So fast a quench leaves more disorder than a real glass has, and the composition may really crystallise or unmix.", "cell": "Number 5 of 6. One cell's values scatter about the glass's.", "atoms_in_the_cell": {"Ge": 28, "S": 17, "Se": 10, "Te": 45}, "structure": {"method": "A learned potential's quench, last relaxed in r²SCAN+rVV10 by our DFT code.", "cubic_cell_side_angstrom": 14.738, "positions_angstrom": {"Ge": [[11.27, 0.03, 14.08], [13.51, 6.68, 1.6], [14.12, 3.72, 8.74], [9.08, 13.58, 11.43], [12.39, 12.98, 9.7], [6.45, 1.3, 6.6], [11.68, 10.18, 6.58], [13.07, 6.11, 6.13], [10.39, 8.76, 8.74], [1.48, 2.05, 11.0], [13.85, 6.69, 10.82], [4.07, 1.25, 3.82], [11.15, 5.89, 4.39], [9.58, 12.99, 1.73], [7.87, 13.0, 7.79], [3.45, 4.14, 12.87], [14.21, 8.87, 13.83], [4.99, 11.51, 9.5], [3.34, 6.0, 2.33], [12.96, 12.19, 0.89], [7.31, 4.5, 12.08], [5.3, 4.22, 5.05], [0.3, 9.45, 7.98], [9.16, 6.21, 7.19], [12.69, 1.46, 11.19], [7.7, 13.58, 4.48], [6.33, 4.33, 8.4], [6.79, 10.84, 12.43]], "S": [[1.34, 4.06, 11.94], [11.49, 1.97, 13.05], [7.68, 11.73, 6.02], [7.24, 13.04, 12.56], [6.04, 13.46, 9.02], [12.88, 3.61, 10.62], [9.39, 0.14, 0.52], [13.01, 14.44, 0.7], [8.99, 6.21, 4.98], [11.8, 0.47, 9.4], [3.39, 3.09, 4.97], [0.31, 8.23, 1.07], [11.2, 6.62, 8.03], [5.38, 5.61, 6.82], [10.85, 11.42, 0.73], [6.48, 10.07, 10.32], [7.05, 2.81, 5.05]], "Se": [[0.23, 5.93, 8.64], [7.96, 8.06, 7.94], [1.19, 2.18, 8.64], [8.65, 4.05, 8.11], [14.69, 0.38, 11.84], [11.17, 13.01, 12.49], [5.69, 5.29, 10.46], [5.32, 2.19, 8.47], [5.6, 5.54, 3.13], [8.63, 0.42, 7.09]], "Te": [[7.28, 11.97, 2.23], [0.02, 3.07, 0.81], [4.65, 8.87, 3.72], [13.39, 5.14, 14.25], [5.87, 1.56, 1.96], [8.8, 9.5, 13.4], [13.3, 9.25, 9.95], [11.92, 7.91, 13.33], [4.04, 10.56, 7.26], [1.04, 0.21, 5.78], [2.12, 7.24, 4.28], [14.35, 11.48, 13.55], [2.69, 3.73, 0.93], [8.64, 7.79, 11.05], [14.15, 11.31, 2.98], [3.87, 1.22, 11.55], [8.81, 3.94, 1.73], [2.79, 0.3, 13.97], [10.68, 13.54, 4.06], [9.72, 5.38, 11.58], [4.11, 8.09, 0.92], [0.92, 11.95, 7.35], [8.66, 1.24, 10.58], [1.2, 8.27, 11.86], [11.21, 7.68, 2.41], [14.57, 5.51, 3.71], [1.8, 11.47, 1.35], [8.75, 6.55, 0.68], [13.83, 8.8, 5.74], [14.4, 2.52, 4.91], [3.46, 11.39, 3.6], [3.09, 11.95, 11.2], [2.68, 8.33, 8.16], [12.49, 3.03, 6.78], [6.37, 5.68, 14.17], [12.94, 12.61, 6.98], [1.88, 14.7, 3.18], [4.91, 14.22, 5.59], [9.67, 11.96, 9.43], [4.38, 10.98, 13.47], [7.2, 2.03, 12.79], [5.02, 14.08, 0.58], [3.48, 6.97, 12.92], [11.08, 10.75, 4.0], [11.22, 3.64, 2.99]]}}, "density": {"method": "The volume that VASP's r²SCAN+rVV10 gave after the learned potential's quench.", "known_error": "It was about 4% under the measured density in 32 chalcogenide glasses and films.", "g_per_cm3": 4.73}, "thermal_conductivity": {"method": "Calculated by the harmonic theory of Allen and Feldman, in r²SCAN+rVV10 without spin, by our plane-wave PAW DFT code. That relaxed the cell's atoms again at its volume, to 0.003 eV/Å, and found its force constants by perturbation theory, at 300 eV and Γ. They were interpolated to 4×4×4 wavevectors, with the long-ranged forces of the Born charges. A mode's diffusivity sums its couplings to the others by the heat flux, and we gave that sum's delta function a Gaussian's standard deviation of 0.38 meV, which is four spacings of the lower half of the modes. The modes have Bose–Einstein statistics, and the structure is frozen at every temperature. Anharmonicity, the long free paths of sound waves, any electrons' heat and a film's interfaces are left out.", "known_error": "It usually reads low, and it failed its check on changes. For about 35 chalcogenide glasses and films at room temperature, it gave a median of about 0.75 of the measured value, and 0.6 to 1.15 for eight in ten. Most bulk selenides read about 0.7, as did Ge₂Sb₂Te₅, the best-measured film, while one laboratory's films and two Te-rich glasses mostly read high. It followed the changes among bulk Ge–Ga–Se glasses, but among like tellurides it did worse than assuming none. Other temperatures are unchecked, and many such glasses soften or crystallise below 600 K.", "cautions": ["Some of these results are doubtful; see the notes after them."], "at_300_k_w_per_m_k": 0.135, "along_x_y_and_z_at_300_k_w_per_m_k": [0.125, 0.126, 0.153], "by_temperature_w_per_m_k": {"100 K": 0.124, "150 K": 0.13, "200 K": 0.133, "250 K": 0.134, "300 K": 0.135, "400 K": 0.135, "500 K": 0.136, "600 K": 0.136}, "notes_on_the_results": {"cautions": ["In this cell, some interpolated modes away from Γ are imaginary, and are left out."]}}, "dielectric_response": {"method": "Perturbation theory in r²SCAN+rVV10 by our DFT code, on one shifted k-point, with the ions' part from the harmonic modes at Γ. One soft mode can dominate that part in a cell.", "known_error": "These weren't checked against measurements, and defect levels in a quenched cell's gap can inflate them. In 99 chalcogenide cells the electronic constant was a median 6% above that of a method in VASP, and the static one 9%. In this cell, the program warned that the k-points may be too few for this response.", "electronic_dielectric_constant": 11.6, "static_dielectric_constant": 21.2, "mean_born_charges_e": {"Ge": 2.55, "S": -1.86, "Se": -1.87, "Te": -0.47}}, "run_times": ["r²SCAN+rVV10 relaxation, perturbation theory with a field and Allen–Feldman sums in our DFT code (100 atoms): 1,194 s on 16 vCPUs (AMD EPYC)."]}